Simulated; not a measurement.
{"formula": "Na2Ti3O7", "space_group": "P2_1/m", "property": "a U for most anions' p and metals' d shells, and the gap", "method": {"name": "ACBN0, starting from the crystal as relaxed in r²SCAN", "program": "Octopus 16.4; Quantum ESPRESSO 7.5", "run_in": "PBEsol+U by ACBN0", "as_run": ["Octopus calculated a U, less its J, for each shell below, from its own orbitals and occupations by ACBN0, self-consistently in PBEsol, without spin or spin–orbit coupling and with no atom moved."], "by_quantity": ["band gap: PBEsol with ACBN0's U's"], "in_general": "ACBN0 gives most anions' p shells and most metals' filled or filling d shells a U, from their Hartree–Fock energy, self-consistently in PBEsol without spin–orbit coupling. Its orbitals aren't orthogonalised, which can change gaps by 1 eV. A magnet starts from its ground state's order, and its orbitals' states aren't searched. On 67 crystals, four magnetic, our tests missed measured gaps by 0.5 eV on average, and by up to 2.4. Octopus calculates the U's and the bands, and Quantum ESPRESSO checks the gap with the same U's. Our own scripts read the gaps from them."}, "notes": ["Octopus calculated a U, less its J, for each shell below, from its own orbitals and occupations by ACBN0, self-consistently in PBEsol, without spin or spin–orbit coupling and with no atom moved.", "The band edges were sought on the k-mesh, and at the ground state's own edges and nearest valleys."], "values": {"band_gap_by_ACBN0_in_eV": 4.19, "mean_U_of_the_most_electronegative_anion's_p_shell_by_ACBN0_in_eV": 8.5}, "structure": {"cell": {"a": 8.551, "b": 3.784, "c": 9.137, "beta": 101.72}, "sites": [["Na", "2e", -0.0015, 0.25, 0.1585], ["Na", "2e", 0.1811, 0.25, 0.5854], ["Ti", "2e", 0.5313, 0.25, 0.2802], ["Ti", "2e", 0.6473, 0.25, 0.985], ["Ti", "2e", 0.7496, 0.25, 0.6763], ["O", "2e", 0.3034, 0.25, 0.3171], ["O", "2e", 0.415, 0.25, 0.0436], ["O", "2e", 0.5153, 0.25, 0.7535], ["O", "2e", 0.6497, 0.25, 0.4626], ["O", "2e", 0.7189, 0.25, 0.1876], ["O", "2e", 0.8255, 0.25, 0.9087], ["O", "2e", 0.9445, 0.25, 0.6532]], "relaxed_in": "r²SCAN", "starting_structure": "a measured one from the Crystallography Open Database"}, "notes_on_the_results": {"notes": ["Hubbard U: Ti1 3d 0.74, Ti2 3d 0.68, Ti3 3d 0.56, O1 2p 8.58, O2 2p 8.97, O3 2p 8.99, O4 2p 8.28, O5 2p 8.37, O6 2p 8.33 and O7 2p 8.09 eV. No other shell gets one. A state counts towards a U by its share on that shell, so the U is smaller, often by half, where the shell's band mixes with another.", "Band gap: those U's give 4.19 eV (Quantum ESPRESSO, which checks it, gives 4.17 eV). It is direct. In plain PBEsol, on the same structure, the gap is 3.17 eV."]}, "run_times": {"this_calculation": ["Octopus, PBEsol ACBN0 self-consistent DFT+U ground state with a second run without U (24 atoms, 16 k-points, 22×50×54 real-space grid): 40 min on 16 vCPUs (Intel Xeon)."]}}